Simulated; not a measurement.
{"formula": "Ba3Ga4Ge2", "space_group": "C2/m", "property": "optical response and colour of a metal", "method": {"name": "r²SCAN", "program": "dft", "known_error": "In our tests on 21 metals, its reflectance near 633 nm missed the measured one by 4 percentage points in the median, but by 19 to 28 in copper, TiN and AuAl₂, and in an earlier test by 38 in VN."}, "notes": ["The spectrum is that of independent particles, without local fields or spin–orbit coupling. The free electrons' damping isn't calculated, but taken as 0.1 eV. The transitions between bands are smeared by 0.1 eV, and their lifetimes, which would smooth peaks and dips, are left out.", "A reflectance is a flat surface's at normal incidence, and the colour is that of its mirror reflection in daylight. They and ε are means over polarisations. The film is free-standing and has that mean ε, and the sunlight is AM1.5G. The sphere is far smaller than the wavelength, and a value for a range is a mean over photon energy. The dip is the lowest clear local minimum from 390 to 750 nm, and its place is only rough.", "The lowest plasmon is taken as the first energy at which ε₁ rises through zero with an ε₂ under 2, or under 5 if that zero is sharp. The strongest peak of energy loss can lie far higher. Over 8 eV ε₁ often grazes zero, so the plasmon can be many eV wide, and another zero could have counted. Its energy hasn't been tested against measurement."], "structure": {"cell": {"a": 12.732, "b": 4.365, "c": 9.119, "beta": 92.16}, "sites": [["Ba", "2a", 0, 0, 0], ["Ba", "4i", 0.3296, 0, 0.3346], ["Ga", "4i", 0.0498, 0, 0.3865], ["Ga", "4i", 0.2722, 0, 0.9448], ["Ge", "4i", 0.387, 0, 0.7224]], "relaxed_in": "r²SCAN", "starting_structure": "a calculated one from the Alexandria database"}, "values": {"unscreened_plasma_energy_of_free_electrons_eV": 2.4, "least_unscreened_plasma_energy_over_polarisations_eV": 1.8, "polarisation_of_plasmon_and_onset": "in the direction in which the crystal conducts best", "lowest_plasmon_eV": 11.12, "interband_onset_eV": null, "reflectance_percent": {"450 nm": 41, "550 nm": 42, "633 nm": 45, "650 nm": 45}, "permittivity_at_633_nm": {"ε1": 5.4, "ε2": 17}, "dip_in_reflectance": {"wavelength_nm": 490, "reflectance_percent": 39}, "interband_ε2": {"0.5 eV": 26, "0.75 eV": 13, "1 eV": 13, "1.25 eV": 10, "1.5 eV": 11, "2 eV": 17, "3 eV": 12, "5 eV": 7.6}, "colour_CIELAB": {"L*": 71, "a*": 3, "b*": 3, "C*": 4}, "sunlight_absorbed_by_an_opaque_piece_percent": 58, "daylight_through_a_10_nm_film_percent": 31, "width_of_hyperbolic_range_eV": 0.0, "absorption_of_a_small_sphere_in_water_um2_per_um3": {"400 to 700 nm": 13, "700 to 1350 nm": 5.5}, "mean_interband_ε2_from_800_to_2500_nm": 13}, "ground_state": {"method": "r²SCAN", "program": "dft", "energy_above_hull_meV_per_atom": 0, "magnetic_order": "none"}, "notes_on_the_results": {"notes": ["The free electrons' plasma energy is 2.40 eV (2.9 along b, 2.4 at 36° from a and 1.8 at 39° from c). The plasmon is given for light polarised in the direction in which the crystal conducts best. That polarisation's ε₁ first rises through zero at 0.76 eV, but with an ε₂ of 17 that is too damped to count as a plasmon. The lowest zero that is sharp, or has little loss, is the plasmon at 11.12 eV.", "Up to 8 eV, the mean ε₂ of the transitions between bands has a local peak of 18 at 1.8 eV. For light polarised in the direction in which the crystal conducts best, the ε₂ of the transitions between bands is already over 1 at 0.3 eV, the lowest energy that is looked at, so no onset is given. A clear window, in which it stays under 1 just above the plasmon, is looked for only where the plasmon lies under 5 eV.", "At 633 nm, by axis, ε is 3.4 + 23i at 40° from c, 6.1 + 7.0i at 42° from a and 6.6 + 22i along b. Depending on the polarisation, the reflectance runs from 30 to 54%, a contrast of 24 points.", "The absorption of a small sphere of it in water has no strong, clear peak between 0.5 and 5 eV, but rises to 73 μm² per μm³ by 5 eV. The sphere's plasmon needs ε₁ near −3.5 and a small ε₂.", "From 3.17 eV to 5.24 eV, ε₁ is negative for one polarisation and positive for another, and that is the widest of several such stretches. But to count as hyperbolic it has to be larger in size than ε₂ in both, and no such range is 0.05 eV wide. Within that stretch it comes nearest at 4.16 eV, where ε is −4.6 + 8.0i along b and 6.2 + 8.4i at 36° from a."]}, "run_times": {"this_property": ["r²SCAN single point with independent-particle optics (9 atoms, 240 k-points, 60-point k-mesh for the optics, 142 bands, k·p interpolation between the k-points): 1.7 min on 4 vCPUs (AMD EPYC)."]}}